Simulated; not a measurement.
{"formula": "C18F16", "space_group": "P-1", "property": "relaxed structure and formation energy", "method": {"name": "r²SCAN+rVV10", "program": "dft", "known_error": "On crystals of molecules or chains in our tests, it missed measured formation enthalpies by 0.07 eV per atom and volumes by 3% on average; but in 131 F-rich crystals, r²SCAN+rVV10, mostly without a U, made every volume smaller than the measured one, by 6% on average. Its competing phases and elements may have used any of our builds. Put on one zero, their energies agreed within 0.13 meV per atom in nine of ten, but about one magnetic run in fifty ended in another state."}, "notes": ["The hull is built from a list of measured and predicted phases of these elements, in the same method. Most of those were relaxed by a learned potential and then loosely by DFT, which in a few left the potential's cell as it was.", "The cohesive energy is relative to free atoms, and not to free molecules.", "A label such as C1 counts that element's sites, in the structure's order.", "The formation energy is relative to graphite and F₂ molecules.", "Our list of phases has no other structure of this formula, so none was compared.", "In a crystal of molecules, the gap in r²SCAN+rVV10 was typically 35 to 45% narrower than by G₀W₀ in our tests."], "structure": {"cell": {"a": 5.386, "b": 9.289, "c": 9.191, "alpha": 67.66, "beta": 73.32, "gamma": 75.63}, "sites": [["C", "2i", 0.063, 0.2477, 0.0166], ["C", "2i", 0.0793, 0.3563, 0.2121], ["C", "2i", 0.1402, 0.7078, 0.6841], ["C", "2i", 0.155, 0.8188, 0.8813], ["C", "2i", 0.1812, 0.3347, 0.0638], ["C", "2i", 0.1649, 0.8124, 0.3814], ["C", "2i", 0.2509, 0.6843, 0.5261], ["C", "2i", 0.2539, 0.7954, 0.7338], ["C", "2i", 0.4191, 0.5594, 0.5087], ["F", "2i", 0.0975, 0.1666, 0.6004], ["F", "2i", 0.1576, 0.2308, 0.8732], ["F", "2i", 0.1944, 0.4426, 0.2532], ["F", "2i", 0.2259, 0.9509, 0.3641], ["F", "2i", 0.2694, 0.9031, 0.9243], ["F", "2i", 0.2764, 0.7808, 0.2454], ["F", "2i", 0.3881, 0.3997, 0.9644], ["F", "2i", 0.4646, 0.8583, 0.6388]], "relaxed_in": "r²SCAN+rVV10", "before_relaxation": {"source": "a measured one from the Crystallography Open Database", "space_group": "P-1", "cell": {"a": 5.701, "b": 9.42, "c": 9.439, "alpha": 67.73, "beta": 72.67, "gamma": 77.34}, "sites": [["C", "2i", 0.0516, 0.2469, 0.0381], ["C", "2i", 0.0619, 0.3577, 0.2236], ["C", "2i", 0.1523, 0.7022, 0.676], ["C", "2i", 0.16, 0.8137, 0.866], ["C", "2i", 0.1633, 0.3317, 0.0818], ["C", "2i", 0.1757, 0.7925, 0.3822], ["C", "2i", 0.2596, 0.6761, 0.5225], ["C", "2i", 0.2606, 0.7879, 0.724], ["C", "2i", 0.4228, 0.5568, 0.5076], ["F", "2i", 0.0613, 0.1965, 0.6011], ["F", "2i", 0.1493, 0.2237, 0.9003], ["F", "2i", 0.1745, 0.4424, 0.2626], ["F", "2i", 0.2174, 0.9332, 0.3601], ["F", "2i", 0.2705, 0.8973, 0.9077], ["F", "2i", 0.2829, 0.7625, 0.2518], ["F", "2i", 0.3682, 0.3932, 0.9861], ["F", "2i", 0.4677, 0.8475, 0.6324]]}}, "values": {"formation_energy_eV_per_atom": -0.858, "energy_above_hull_meV_per_atom": 340, "cohesive_energy_eV_per_atom": 5.36, "band_gap_eV": 2.63, "gap_is_direct": true, "least_direct_gap_eV": 2.63, "density_g_per_cm3": 2.15, "volume_Å3_per_atom": 11.83, "magnetic_order": "none", "dimensions_of_bonding": 0, "is_polar": false, "nearest_neighbours_Å": {"C–C": 1.26, "C–F": 1.32}, "neighbours": {"C1, C2, C4, C5 and C8": "1 F at 1.32 to 1.33 Å and 2 C at 1.39 Å", "C3": "3 C (2 at 1.39 and 1 at 1.48 Å)", "C6": "3 F (1 at 1.33 and 2 at 1.35 Å) and 1 C at 1.51 Å", "C7": "3 C (1 at 1.31, 1 at 1.48 and 1 at 1.51 Å)", "C9": "2 C at 1.26 and 1.31 Å (180° apart)", "F1, F2, F3, F4, F5, F6, F7 and F8": "1 C at 1.32 to 1.35 Å"}, "lowest_mixture_of_other_formulas": [{"formula": "CF4", "space_group": "C2/c", "share_of_atoms": 0.588, "formation_energy_eV_per_atom": -2.036, "structure_is_from": "the Materials Project"}, {"formula": "C", "share_of_atoms": 0.412}], "energy_above_that_mixture_meV_per_atom": 340}, "measured": ["Measured at 293 K: a = 5.701 Å, b = 9.420 Å, c = 9.439 Å, α = 67.73°, β = 72.67° and γ = 77.34° (Swenson et al., Acta Crystallographica C, 1997; COD 2006329). The relaxed volume is 9.5% smaller. In the measured cell, the relaxed fractional coordinates put the farthest atom 0.31 Å from its measured place. One C atom's 3 nearest F in the measured crystal lie at a mean of 1.31 Å, and in the relaxed one the same atoms lie at a mean of 1.34 Å. One C atom's 2 nearest C in the measured crystal lie at a mean of 1.36 Å, and in the relaxed one the same atoms lie at a mean of 1.39 Å. Either the calculation or the measurement may be at fault, since published coordinates are often much less sure than the cell.", "Measured: volume 13.07 Å³/atom (293 K, diffraction)."], "notes_on_the_results": {"notes": ["DFT reaches this structure both by itself and after a learned potential has taken the relaxation's first steps. No distortion of lower symmetry was looked for, except any that an order of spins or orbitals brings, so the crystal may be unstable against one.", "Its volume ends 9% smaller than in the measured structure from which it began. The calculation leaves out thermal and zero-point expansion.", "The strongest bonds, judged by their lengths, form separate C₁₈F₁₆ groups, and the shortest contact between those is F–F at 2.71 Å.", "The relaxed crystal is itself among the listed phases, and the Materials Project or the COD lists a sample in its space group.", "No moments survive from a start with parallel spins.", "The band gap is direct, at the zone-boundary point k = (0, 0.5, 0.5). The conduction bands are as low at the zone-boundary point k = (0, 0, 0.5), to within 0.01 eV. Here k is in the reciprocal axes of the conventional cell."]}, "run_times": {"relaxation_and_ground_state": ["The learned potential PET-MAD, first guess at the structure, which DFT may not use (34 atoms): 32 s on 4 vCPUs (Intel Xeon).", "r²SCAN+rVV10 single point, 2 runs (34 atoms, 24 k-points, spin-polarised): 24 to 27 s each on 4 vCPUs.", "r²SCAN+rVV10 relaxation, 5 runs (34 atoms): from 9 s (18 k-points, 9 steps) to 21 s (96 k-points, 2 steps) on 16 vCPUs (AMD EPYC), summing to 66 s.", "r²SCAN+rVV10 single point with band energies (34 atoms, 36 k-points, bands at 113 k-points): 20 s on 16 vCPUs (Intel Xeon).", "r²SCAN+rVV10 single point with band energies (34 atoms, 36 k-points, bands at 53 k-points): 3 s on one H100 GPU.", "Together these used 28 vCPU-minutes and 3 s of an H100."]}}